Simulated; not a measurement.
{"step": "SiH2I2* → SiHI2* + H*", "covered_by": "I*, 10 in the cell, or 6.3 a nm²", "face": "PtSi(011)", "about": "Part of a network of reactions for the thermal atomic layer deposition of PtSi on itself. The slab was cut from the crystal at rev-vdW-DF2's lattice (a = 5.657, b = 3.626, c = 5.967 Å), and is 8.2 Å thick, with its lowest 50% of atoms held and Si outermost. In rev-vdW-DF2 it had the lowest surface energy of 37 endings of 9 low-index faces that aren't polar, each in its smallest cell, at chemical potentials midway between those of the film's equilibria with its two neighbouring solids. In rev-vdW-DF2's tests of this slab with Cl, CO and an adatom, a finer k-mesh than the energies' moved an energy of adsorption by up to 0.02 eV (1.4%), and more held layers by 0.11 eV (9.7%), where the percentages are of those energies' mean size.", "method": "Plane-wave PAW DFT in our DFT code. rev-vdW-DF2 made the structures and vibrations, from starts that learned potentials proposed, and r²SCAN+rVV10, optB88-vdW and RPBE are single points on those structures. optB88-vdW is close kin to rev-vdW-DF2, so their agreement shows little. RPBE has no dispersion, so it binds large fragments too weakly, to the slab and to each other. A star marks what is adsorbed. Energies are electronic, with no zero-point energy unless they say so. PET-MAD ran with D3 dispersion. The slab is Pt48Si48, with its lowest 48 atoms held, in a cell of 1.58 nm² by 27.5 Å, with a dipole correction. Its k-mesh is 2×2 shifted for structures and 2×2 shifted for energies, which are extrapolated from a Gaussian smearing of 0.2 eV. Each energy had a search for lower electronic states. rev-vdW-DF2's also tested for a magnet, and the other methods have spin only where it found one. In a bond or a structure the slab's atoms are marked (s) and the layer's (l), and z is from the slab's highest atom under the layer alone. Atoms count as bonded within 1.22 times the sum of their covalent radii plus 0.1 Å, and hollows of different stacking aren't told apart. Wavenumbers are with the slab held still, so by the reduced mass the stretch of a bond to one of its atoms is too low, by up to about half where that atom is much the lighter. The layer is held still too, so the stretch of a heavy atom's bond to one of its light atoms can be several times too low. The layer's copies are spectators, and whatever the equation names is added to them. Every structure has that same count, which stay whole on the slab but are arranged anew, and its energy is taken against the layer alone, as its own search arranged it, which needn't be the lowest way. What is added can squeeze the spectators into the rest of a small cell, which can cost more than on a wide face at this coverage. Only a metal atom that is added, bare or in a complex, may bond to spectators, and not if one of its ligands is their like. Any other bond to one counts as another species, and so as another step. Whether such a layer would form, or last at a process's temperature, isn't tested here. Each reactant and product is at its lowest found, in a cell of its own with the whole layer. But SiH2I2* was sought by landing the free molecule, so a lower form may lie behind a barrier. A path may pass through such a form, and the values still count from the given one.", "the_layer_alone_in_rev-vdW-DF2": {"copies_by_their_bonds": {"I to 1 Si": 8, "I to 2 Pt and 1 Si": 2}}, "search": "The learned potential PET-MAD began 18 scans and 40 guesses with the bonds half made, tried tops in 112 further arrangements of the spectators, and refined the lowest. DFT tried 3 of its lowest paths, and a lower one may exist. Moves between sites, of the spectators too, are taken to be faster than the step.", "known_errors": ["Against 15 barriers of small molecules on Ru, Rh, Ir and NiAl, derived from measurements (three are those of functionals that match molecular beams, one of them RPBE), the mean absolute error was 0.41 eV (46% of the mean size) in rev-vdW-DF2, 0.50 (55%) in r²SCAN+rVV10, 0.35 (39%) in optB88-vdW and 0.16 (18%) in RPBE. On average rev-vdW-DF2 put the 7 from the gas 0.56 eV (77%) too low, the 5 splittings on the surface 0.29 eV (31%) too low and the 3 recombinations 0.28 eV (22%) too high. In rev-vdW-DF2, 29 differences between them of over 0.2 eV (0.87 on average) were 58% off, and 86% had the right sign. So rev-vdW-DF2 missed our pass mark (0.2 eV and 25%, with differences under 50% off and 85% right in sign). RPBE met it. Trends between faces are barely tested. No measured case had a halogen, a precursor or a large ligand, or was on Mo or a silicide.", "That check is of clean faces. Among spectators only two values were checked, water's binding among O on Ru and CO's barrier to burning among O on Rh (with 0.44 of a layer, against the measured 0.5), and the mean absolute error was 0.18 eV (20% of the mean size) in rev-vdW-DF2, 0.33 (37%) in r²SCAN+rVV10, 0.18 (21%) in optB88-vdW and 0.27 (30%) in RPBE. These are too few for a pass.", "A lower arrangement may exist. A fragment that is no step's reactant has seldom had such a start.", "Of 161 random states and tops on covered faces, a search twice as long from another seed found one lower by over 0.1 eV for 29 (18%), by 1.12 eV at most, and only a higher one for 25. It found one for 1 of the 2 that had none.", "In 14 random cases with no spin in the narrower cells, VASP's r²SCAN+rVV10 gave the saddles' heights over their two ends within 0.008 eV of this program's on average (1.0% of their mean size), and 0.04 eV at worst."], "outcome": "The top is a saddle that was converged on DFT's forces, with a negative curvature along its mode. DFT relaxations from its two sides gave the structures before and after it. Those could stop at 0.05 eV/Å, so either may be a shelf and no true minimum.", "top_above_the_reactants_eV": {"covered": {"rev-vdW-DF2": 1.86, "r²SCAN+rVV10": 1.98, "optB88-vdW": 2.03, "RPBE": 3.21, "range": "1.35 eV, 59% of their mean size (0.17 eV without RPBE)"}, "clean": {"rev-vdW-DF2": 0.34, "r²SCAN+rVV10": 0.34, "optB88-vdW": 0.46, "RPBE": 0.47}}, "top_above_the_free_molecule_eV": {"covered": {"rev-vdW-DF2": 1.43, "r²SCAN+rVV10": 1.46, "optB88-vdW": 1.52, "RPBE": 3.55, "range": "2.12 eV, 107% of their mean size (0.09 eV without RPBE)", "signs": "agree"}, "clean": {"rev-vdW-DF2": -0.24, "r²SCAN+rVV10": -0.3, "optB88-vdW": -0.21, "RPBE": 0.76}}, "top_above_the_products_eV": {"covered": {"rev-vdW-DF2": 1.14, "r²SCAN+rVV10": 1.24, "optB88-vdW": 1.15, "RPBE": 1.22, "range": "0.10 eV, 8% of their mean size (0.10 eV without RPBE)"}, "clean": {"rev-vdW-DF2": 1.71, "r²SCAN+rVV10": 1.97, "optB88-vdW": 1.78, "RPBE": 1.98}}, "reaction_energy_eV": {"covered": {"rev-vdW-DF2": 0.72, "r²SCAN+rVV10": 0.74, "optB88-vdW": 0.88, "RPBE": 1.99, "range": "1.27 eV, 117% of their mean size (0.16 eV without RPBE)", "signs": "agree"}, "clean": {"rev-vdW-DF2": -1.37, "r²SCAN+rVV10": -1.63, "optB88-vdW": -1.33, "RPBE": -1.51}}, "rise_of_the_top_from_the_clean_face_eV": {"rev-vdW-DF2": 1.67, "r²SCAN+rVV10": 1.76, "optB88-vdW": 1.73, "RPBE": 2.79, "range": "1.12 eV, 56% of their mean size (0.09 eV without RPBE)", "signs": "agree"}, "rates": {"about": "By transition-state theory, at kT/h over the highest in free energy of the top and the two sides, with no tunnelling, diffusion or count of equivalent paths. Where two fragments meet, a constant is per site, and is to be multiplied by both coverages. The adsorbate's atoms vibrate harmonically on a rigid slab, with imaginary modes and those under 50 cm⁻¹ raised to that, which understates the entropy of what is loosely bound. They leave out the layer's own vibrations and the entropy of its arrangements.", "°C": [200, 300, 400], "forward": {"rev-vdW-DF2_zero_point_change_to_the_top_eV": -0.08, "rev-vdW-DF2_prefactor_over_the_top_at_300_°C_per_s": "2.7e+12", "log10_rate_constant_per_s": {"rev-vdW-DF2": [-6.6, -3.2, -0.9], "r²SCAN+rVV10": [-7.9, -4.3, -1.8], "optB88-vdW": [-8.5, -4.8, -2.2], "RPBE": [-21.0, -15.1, -11.0], "range": [14.4, 11.9, 10.1], "range_without_RPBE": [1.9, 1.6, 1.3]}}, "backward": {"rev-vdW-DF2_zero_point_change_to_the_top_eV": -0.05, "rev-vdW-DF2_prefactor_over_the_top_at_300_°C_per_s": "6.7e+12", "log10_rate_constant_per_s": {"rev-vdW-DF2": [1.2, 3.3, 4.8], "r²SCAN+rVV10": [0.2, 2.4, 4.0], "optB88-vdW": [1.1, 3.2, 4.7], "RPBE": [0.4, 2.6, 4.2], "range": [1.0, 0.9, 0.8], "range_without_RPBE": [1.0, 0.9, 0.8]}}, "from_the_gas": {"about": "Of an ideal gas that is trapped at every collision, and then either leaves or takes this step, on 15 sites a nm². It assumes a free way to where the path begins, which may be a ready hole in the layer, so the real chance may be orders of magnitude lower.", "collisions_per_site_and_s_at_10_Pa": [4800.0, 4400.0, 4000.0], "log10_chance_per_collision_if_the_way_in_is_free": {"rev-vdW-DF2": [-19.8, -17.0, -15.0], "r²SCAN+rVV10": [-20.0, -17.2, -15.2], "optB88-vdW": [-20.6, -17.7, -15.6], "RPBE": [-42.3, -35.6, -30.8], "range": [22.5, 18.6, 15.8], "range_without_RPBE": [0.8, 0.7, 0.6]}}}, "in_rev-vdW-DF2": {"apart": {"SiH2I2*": "it lies clear of the slab", "H*": "H to 1 Pt", "SiHI2*": "Si to 1 Si"}, "along_the_path": {"before": {"eV_against_the_top_on_the_structures_mesh": -1.85, "parting_Si2–H3_Å": 1.48, "bonded": "it lies clear of the slab"}, "top": {"eV_against_the_top_on_the_structures_mesh": 0.0, "parting_Si2–H3_Å": 2.07, "bonded": "Si to 1 Pt; H to 1 Pt"}, "after": {"eV_against_the_top_on_the_structures_mesh": -0.22, "parting_Si2–H3_Å": 2.46, "bonded": "Si to 1 Pt; H to 2 Pt"}}, "at_the_top": {"bonds_to_the_slab_Å": {"Si2–Pt(s)": [2.46], "H3–Pt(s)": [1.68]}, "own_bonds_Å": {"I1–Si2": 2.47, "Si2–H4": 1.47, "Si2–I5": 2.5}, "bader_charge_e": 0.13, "bader_charges_e": {"I1": -0.41, "Si2": 1.73, "H3": -0.12, "H4": -0.63, "I5": -0.44}, "work_function_eV": {"the_layer_alone": 4.95, "with_it": 5.03}, "wavenumbers_cm-1": "221i 33 48 56 62 71 101 238 324 350 472 635 713 1678 2219", "to_the_nearest_spectators_Å": ["H4–I(l) 2.53", "I1–I(l) 3.78", "I1–I(l) 3.79"], "structure_Å": "I1 0.00 0.00 2.15; Si2 -0.27 -2.35 1.42; H3 0.33 -4.07 0.45; H4 -1.69 -2.66 1.20; I5 0.00 -3.64 3.54; Pt(s) 0.67 -2.97 -0.77; I(l) -3.83 -1.86 2.27; I(l) 0.28 3.77 2.09; I(l) 3.30 -1.87 2.21"}}, "notes": ["SiH2I2* is bound differently on the clean face (I to 1 Si), so the two faces' values are of unlike states.", "The two faces' tops are bound in unlike ways, so their difference includes a change of path.", "In RPBE the reactant lies above the free molecule at this structure, so barriers and rates from that state mean little there."], "notes_on_the_results": {"doubts": ["SiH2I2*, with the layer, moves an atom of the slab by about 0.81 Å, so it doesn't simply lie on the face as that was cut.", "H*, with the layer, moves an atom of the slab by about 0.93 Å, so it doesn't simply lie on the face as that was cut."]}, "run_times": ["a search for a fragment's layers with the learned potential PET-MAD (116 atoms): 3,617 s on 16 vCPUs (AMD EPYC).", "anneals by molecular dynamics, and relaxations with a learned potential, and not DFT (106 atoms): 83 s on one shared H100.", "relaxations with a learned potential, and not DFT (106 atoms): 2 s on one shared H100.", "rev-vdW-DF2 relaxation of a slab in our DFT code, 5 runs (106 atoms): 125 to 336 s each on 16 vCPUs (AMD EPYC, Intel Xeon).", "rev-vdW-DF2 single point on a slab in our DFT code, with a search for lower electronic states, 4 runs (106 to 111 atoms): 45 to 1,235 s each on 16 vCPUs (AMD EPYC, Intel Xeon).", "a search for a fragment's poses with the learned potential PET-MAD (101 atoms): 768 s on 16 vCPUs (AMD EPYC).", "a search for a step's saddles with the learned potential PET-MAD, 2 runs (101 to 111 atoms): 1,812 to 2,890 s each on 16 vCPUs (AMD EPYC).", "a search for a fragment's poses among spectators with the learned potential PET-MAD (111 atoms): 706 s on 16 vCPUs (AMD EPYC).", "rev-vdW-DF2 search for a saddle and its ends in our DFT code, with the learned potential PET-MAD choosing the steps (111 atoms): 1,812 s on 16 vCPUs (Intel Xeon).", "r²SCAN+rVV10 single point on a slab in our DFT code, with a search for lower electronic states, 2 runs (106 to 111 atoms): 259 to 522 s each on 16 vCPUs (Intel Xeon).", "optB88-vdW single point on a slab in our DFT code, with a search for lower electronic states, 2 runs (106 to 111 atoms): 50 to 63 s each on 16 vCPUs (AMD EPYC, Intel Xeon).", "RPBE single point on a slab in our DFT code, with a search for lower electronic states, 2 runs (106 to 111 atoms): 129 to 168 s each on 16 vCPUs (Intel Xeon).", "rev-vdW-DF2 force constants of an adsorbate by finite differences in our DFT code (111 atoms): 728 s on 16 vCPUs (AMD EPYC)."]}